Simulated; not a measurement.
{"property": "core-level binding energies and their shifts (XPS)", "surface": "amorphous HfO₂ with 6.7 F per nm²", "species": "MoO2Cl2 (dichlorodioxomolybdenum), after a reaction on the surface. It is split into ClMoO2 (bonded to the surface's Hf and O) and Cl (bonded to the surface's Hf). Within the adsorbate 1 Mo–Cl bond opened. Within the slab 3 Hf–O bonds opened.", "structure_from": "r²SCAN+rVV10 in our DFT code relaxed it, after a search with a learned potential. That search was for the whole adsorbate and met this product on the way, so other products may lie lower, and the barrier to it wasn't calculated. In that functional it lies at -1.67 eV from the clean slab and the free adsorbate.", "series": ["Core levels of the products of the adsorption of compounds of Mo on amorphous HfO₂ with 6.7 F per nm², changing the ligands", "Core levels of the products of the adsorption of MoO2Cl2 on amorphous HfO₂, changing how the surface is ended"], "slab": "The slab was cut from a glass that the learned potential PET-MAD-S 1.6 quenched from the melt, and that r²SCAN+rVV10 relaxed to zero stress. Its lower part is held, and carries three split water molecules. That potential placed the water, and annealed the slab, and r²SCAN+rVV10 then chose among several forms. The top's F atoms took the places of the hydroxyls from four split water molecules. Here its cell has 57 O, 28 Hf, 8 F, 6 H, Mo and 2 Cl in all, on 1.19 nm², which makes 0.84 of the added species per nm². This is one patch of 1.2 nm² of one glass, whose sites differ from each other and from other patches'. The clean face is metastable, as a rearranged form of a slab of 97 atoms lies about 0.3 eV lower in r²SCAN+rVV10.", "definition": "A binding energy is the energy that takes one electron out of that atom's core shell, with the other electrons relaxed and the nuclei held, as in the main line of an X-ray photoelectron spectrum (XPS). It counts from the clean face's vacuum level, with the substrate's own lines held where they are on the clean face, as spectra are aligned in practice. A measured spectrum counts from the sample's Fermi level, and so lies several eV lower, so it's the distances between the lines here, the substrate's included, that compare with one. A shift is this line less the other, so that a positive one is a higher binding energy. Its initial-state part is the change in the depth of the shell's Kohn–Sham level without a hole, and its final-state part is the rest, which is negative where the hole is better screened. Satellites, multiplets and vibrations are left out.", "method": "Plane-wave PAW DFT in VASP 6.6.1, in r²SCAN, HSE06 and PBEsol, all on that one structure, with a cutoff of 450 eV, real-space projectors, Gaussian smearing of 0.05 eV, the Γ point, and the Coulomb kernel cut off across the vacuum. The PAW files are O, Hf_sv_GW, F, H, Mo_sv and Cl_GW. Each energy is the difference of two self-consistent total energies, with and without the hole (ΔSCF). The hole is spherical and has no spin, and the rest of the core is frozen. The runs have no spin. The electron leaves the slab. Our own classical correction turns the thin slab, with a hole in every cell, into a thick solid with one hole. It treats the hole as a charge in a layered dielectric (after Komsa and Pasquarello, Phys. Rev. Lett. 110, 095505, 2013), whose permittivity is the slab's own answer to a field in r²SCAN. With a hole the bands' fillings are held, with few or no empty bands, so VASP's warnings of too few bands and of their order are expected. The energy is minimised until a step gains under 3 meV, or for at most 16 steps (twice, if those still gain over 30), in PBEsol from the ground state's orbitals, and then in each other functional from the last one's. That aims at the state which grows out of the ground state, though where the hole pulls an empty level down, electrons can drift into it. Charges are Bader's, from critic2, and count the hole's own. They're only a rough guide to a shift, since a hole makes its atom's basin swell, and the border between two atoms of one element moves easily. So a species' gain of Bader electrons overstates what the hole draws from the slab, most of all where its atom is bonded to the surface. A bond here is a distance within about 0.4 Å of the sum of two covalent radii.", "scale": "", "known_errors": "Our lab check was on OH, water and small molecules on oxides, half of them on TiO₂. r²SCAN missed 14 measured shifts between two lines of one element in one sample by 0.30 eV on average, or 11% of their mean size (HSE06 by 0.31 eV and PBEsol by 0.29 eV), and by 1.1 at most, and had the right sign in 14 of the 14 of 0.2 eV or more. It missed 4 distances between lines of unlike elements by 0.34 eV on average, or 0.16% (HSE06 by 0.26 eV and PBEsol by 0.53 eV), and by 0.5 at most. That met our own marks. It had no case like this one, with such a species on this sort of substrate, so these values' errors may be larger. A transition metal's own line in a compound is less sure: r²SCAN missed 6 measured shifts of Ti, Cr, Fe and Co between gases by 0.45 eV on average, or 18% (HSE06 by 0.30 eV). The scale of Mo and Hf is set in a metallic crystal, and carries over to other materials less well. On such scales r²SCAN's binding energies of gases were off from measurements by -0.1 to +0.1 eV for Sn, -1.2 to -0.3 eV for Ti, -1.1 to -0.3 eV for Cr, +0.3 to +0.4 eV for Fe and +0.2 to +0.9 eV for Co (at most 0.3%), and no other element was tested. A distance between such a line and another element's has that error too, and shifts between like compounds should be surer. On the molecules by which we chose the PAW files, r²SCAN's shifts differed on average from those of all-electron PySCF, whose whole core relaxes, by 0.17 eV for Mo (3%; 4 molecules; 0.04 eV in the final-state part alone), 0.09 eV for Cl (3%; 7 molecules; 0.03 eV in the final-state part alone), 0.03 eV for O (2%; 8 molecules; 0.05 eV in the final-state part alone) and 0.04 eV for Hf (2%; 3 molecules; 0.25 eV in the final-state part alone). In tests on a few insulators and semiconductors, a line moved by 0.03 eV on average and 0.16 at most with the holes twice as far apart, at the same coverage (21 holes, in PBEsol); by 0.03 eV on average and 0.10 at most with a thicker slab (9 holes, in PBEsol); by 0.01 eV on average and 0.08 at most with a finer k-mesh (15 holes, in PBEsol); by 0.03 eV on average and 0.13 at most with a cutoff of 600 eV and exact projectors (9 holes, in r²SCAN). Between our thin slabs of one compound, the distance of the substrate's own lines from each other varies by up to about 0.4 eV (0.7 in SrTiO₃). No shift of a surface species from a free molecule was checked against measurements, and such a one also has the error of the face's vacuum level. The lines are for this coverage, and include the field of the species in the other cells. In three PBEsol tests outside metals, a quarter of the coverage moved a line by 0.14 to 0.37 eV, or 14 to 27% of the species' change to the vacuum level. A line also depends on its structure: bonds 0.02 Å shorter moved one molecule's Hf 4f by 0.22 eV.", "not_calculated": "The lines of 2 further sorts of atom in or beside the species.", "substrate": {"about": "Its own lines are of a hole on one atom near the clean slab's middle, which is only 7 Å under its outermost atoms, moved by their initial-state shifts to the mean of that element's atoms there.", "binding_energy_eV": {"Hf 4f7/2": {"r²SCAN": 21.88, "HSE06": 21.89, "PBEsol": 21.55}, "O 1s": {"r²SCAN": 535.63, "HSE06": 535.63, "PBEsol": 535.78}}, "standard_deviation_of_those_atoms'_levels_in_r²SCAN_eV": {"Hf": 0.26, "O": 0.31}, "electronic_permittivity_in_the_slab's_middle_in_r²SCAN": 4.3, "change_of_the_vacuum_level_from_the_clean_face's_in_r²SCAN_eV": 0.33}, "lines": [{"line": "Mo 3d5/2", "atom": "Mo1", "which_is": "Mo in ClMoO2, bonded to 2 O and Cl, and to O of the surface", "atoms_like_it_with_itself": 1, "bond_lengths_ang": {"O": [1.73, 1.74], "Cl": [2.24], "surface O": [1.74]}, "height_over_the_clean_face's_outermost_heavy_atom_ang": -1.0, "rerun": "So r²SCAN and HSE06 were run again from r²SCAN's own ground state, which stops sooner, with less of that transfer, and those are the values here. Where a transfer is real, the first value may be the better one. PBEsol's correction for the images takes the new dipole too. At first r²SCAN gave 238.37 eV.", "doubt": "Its energy was slow to settle, probably as electrons drifted into a level that the hole pulls down. So every functional's value may include some or all of that transfer, and a measured line may be split, or lie higher. The functionals differ by over 1 eV, which is far more than usual.", "binding_energy_eV": {"r²SCAN": 238.49, "HSE06": 239.32, "PBEsol": 237.94}, "shifts": [{"from": "free MoO2Cl2's Mo bonded to 2 O and 2 Cl", "eV": {"r²SCAN": -1.12, "HSE06": -0.95, "PBEsol": -1.21}, "initial-state_part_in_r²SCAN_eV": 0.57, "final-state_part_in_r²SCAN_eV": -1.69}], "in_r²SCAN": {"bader_charge_without_and_with_the_hole_e": [2.58, 2.27], "species'_gain_of_bader_electrons_with_the_hole": 0.55, "correction_for_the_hole's_images_already_included_eV": 2.64}}, {"line": "Cl 2p3/2", "atom": "Cl2", "which_is": "Cl, bonded to Hf of the surface", "atoms_like_it_with_itself": 1, "bond_lengths_ang": {"surface Hf": [2.46]}, "height_over_the_clean_face's_outermost_heavy_atom_ang": -1.2, "binding_energy_eV": {"r²SCAN": 203.52, "HSE06": 203.52, "PBEsol": 203.54}, "shifts": [{"from": "free MoO2Cl2's Cl bonded to Mo", "eV": {"r²SCAN": -3.02, "HSE06": -3.07, "PBEsol": -3.02}, "initial-state_part_in_r²SCAN_eV": -1.9, "final-state_part_in_r²SCAN_eV": -1.12}], "in_r²SCAN": {"bader_charge_without_and_with_the_hole_e": [-0.69, 0.05], "species'_gain_of_bader_electrons_with_the_hole": 0.2, "correction_for_the_hole's_images_already_included_eV": 2.64}}, {"line": "O 1s", "atom": "O3", "which_is": "O in ClMoO2, bonded to Mo, and to Hf of the surface", "atoms_like_it_with_itself": 2, "bond_lengths_ang": {"Mo": [1.73], "surface Hf": [2.27]}, "height_over_the_clean_face's_outermost_heavy_atom_ang": -1.6, "binding_energy_eV": {"r²SCAN": 537.11, "HSE06": 537.17, "PBEsol": 537.18}, "shifts": [{"from": "the substrate's own line", "eV": {"r²SCAN": 1.48, "HSE06": 1.55, "PBEsol": 1.4}, "initial-state_part_in_r²SCAN_eV": 1.65, "final-state_part_in_r²SCAN_eV": -0.17}, {"from": "free MoO2Cl2's O bonded to Mo", "eV": {"r²SCAN": -1.28, "HSE06": -1.27, "PBEsol": -1.29}, "initial-state_part_in_r²SCAN_eV": 0.07, "final-state_part_in_r²SCAN_eV": -1.35}], "in_r²SCAN": {"bader_charge_without_and_with_the_hole_e": [-0.93, -0.61], "species'_gain_of_bader_electrons_with_the_hole": 0.32, "correction_for_the_hole's_images_already_included_eV": 2.69}}, {"line": "Cl 2p3/2", "atom": "Cl4", "which_is": "Cl in ClMoO2, bonded to Mo", "atoms_like_it_with_itself": 1, "bond_lengths_ang": {"Mo": [2.24]}, "height_over_the_clean_face's_outermost_heavy_atom_ang": 1.1, "binding_energy_eV": {"r²SCAN": 205.37, "HSE06": 205.47, "PBEsol": 205.34}, "shifts": [{"from": "free MoO2Cl2's Cl bonded to Mo", "eV": {"r²SCAN": -1.18, "HSE06": -1.12, "PBEsol": -1.23}, "initial-state_part_in_r²SCAN_eV": 0.07, "final-state_part_in_r²SCAN_eV": -1.25}], "in_r²SCAN": {"bader_charge_without_and_with_the_hole_e": [-0.44, 0.16], "species'_gain_of_bader_electrons_with_the_hole": 0.28, "correction_for_the_hole's_images_already_included_eV": 2.9}}, {"line": "O 1s", "atom": "O5", "which_is": "surface O bonded to Hf, and to Mo of the species", "atoms_like_it_with_itself": 1, "bond_lengths_ang": {"Hf": [2.21], "species Mo": [1.74]}, "height_over_the_clean_face's_outermost_heavy_atom_ang": -2.2, "binding_energy_eV": {"r²SCAN": 537.18, "HSE06": 537.22, "PBEsol": 537.22}, "shifts": [{"from": "the substrate's own line", "eV": {"r²SCAN": 1.55, "HSE06": 1.6, "PBEsol": 1.44}, "initial-state_part_in_r²SCAN_eV": 1.72, "final-state_part_in_r²SCAN_eV": -0.17}], "in_r²SCAN": {"bader_charge_without_and_with_the_hole_e": [-0.98, -0.64], "correction_for_the_hole's_images_already_included_eV": 2.66}}, {"line": "Hf 4f7/2", "atom": "Hf6", "which_is": "surface Hf bonded to 6 O, and to O of the species", "atoms_like_it_with_itself": 1, "bond_lengths_ang": {"O": [2.0, 2.09, 2.09, 2.1, 2.25, 2.26], "species O": [2.27]}, "height_over_the_clean_face's_outermost_heavy_atom_ang": -3.8, "binding_energy_eV": {"r²SCAN": 22.12, "HSE06": 22.11, "PBEsol": 21.76}, "shifts": [{"from": "the substrate's own line", "eV": {"r²SCAN": 0.24, "HSE06": 0.23, "PBEsol": 0.21}, "initial-state_part_in_r²SCAN_eV": 0.25, "final-state_part_in_r²SCAN_eV": -0.01}], "in_r²SCAN": {"bader_charge_without_and_with_the_hole_e": [2.63, 2.78], "correction_for_the_hole's_images_already_included_eV": 2.42}}, {"line": "Hf 4f7/2", "atom": "Hf7", "which_is": "surface Hf bonded to 4 O and 2 F, and to O of the species", "atoms_like_it_with_itself": 1, "bond_lengths_ang": {"O": [1.99, 2.01, 2.02, 2.56], "F": [2.08, 2.14], "species O": [2.26]}, "height_over_the_clean_face's_outermost_heavy_atom_ang": -3.4, "binding_energy_eV": {"r²SCAN": 22.72, "HSE06": 22.75, "PBEsol": 22.33}, "shifts": [{"from": "the substrate's own line", "eV": {"r²SCAN": 0.84, "HSE06": 0.87, "PBEsol": 0.78}, "initial-state_part_in_r²SCAN_eV": 0.71, "final-state_part_in_r²SCAN_eV": 0.13}], "in_r²SCAN": {"bader_charge_without_and_with_the_hole_e": [2.67, 2.83], "correction_for_the_hole's_images_already_included_eV": 2.44}}, {"line": "Hf 4f7/2", "atom": "Hf8", "which_is": "surface Hf bonded to 5 O and F, and to Cl of the species", "atoms_like_it_with_itself": 1, "bond_lengths_ang": {"O": [2.05, 2.08, 2.11, 2.18, 2.21], "F": [2.22], "species Cl": [2.46]}, "height_over_the_clean_face's_outermost_heavy_atom_ang": -3.2, "binding_energy_eV": {"r²SCAN": 22.15, "HSE06": 22.14, "PBEsol": 21.78}, "shifts": [{"from": "the substrate's own line", "eV": {"r²SCAN": 0.26, "HSE06": 0.25, "PBEsol": 0.22}, "initial-state_part_in_r²SCAN_eV": 0.23, "final-state_part_in_r²SCAN_eV": 0.03}], "in_r²SCAN": {"bader_charge_without_and_with_the_hole_e": [2.64, 2.77], "correction_for_the_hole's_images_already_included_eV": 2.47}}], "agreement_of_the_functionals": {"shifts_whose_sign_they_agree_on": 9, "shifts_whose_sign_they_disagree_on": 0, "their_mean_span": "0.10 eV, or 8% of the shifts' mean size"}, "clean_face's_top_atoms'_binding_energies_in_r²SCAN_eV": ["Hf bonded to 5 O and F, 3.2 Å deep: 22.53", "O bonded to 3 Hf, 2.7 Å deep: 535.73", "Hf bonded to 6 O and F, 3.5 Å deep: 22.35", "Hf bonded to 5 F and O, 1.8 Å deep: 23.44", "Hf bonded to 3 O and 4 F, 2.7 Å deep: 22.87", "Hf bonded to 4 O and 2 F, 3.4 Å deep: 22.77"], "structure": {"about": "In Å, with z along the outward normal. The atoms with lines are numbered, and the rest of the species and the slab's nearest atoms follow.", "cell_ang": [[11.045, 0.0, 0.0], [-0.301, 10.819, 0.0], [0.0, 0.0, 24.0]], "atoms": ["Mo1 0.00 0.00 0.00", "Cl2 0.64 3.36 -0.14", "O3 1.64 0.13 -0.54", "Cl4 -0.36 0.56 2.14", "O5 -0.96 0.80 -1.21", "Hf6 2.23 0.04 -2.72", "Hf7 -0.80 -2.41 -2.37", "Hf8 -0.68 2.79 -2.14", "O -0.44 -1.66 -0.26", "O -1.21 -1.48 -4.08", "O 1.13 1.71 -2.69", "O 0.31 -4.04 -2.73", "O 1.08 -1.68 -2.41", "O 0.41 4.09 -3.28", "O -1.37 1.84 -3.85", "F -1.64 -3.77 -1.04", "O 4.07 0.07 -1.73", "O 3.41 1.35 -3.86", "O -2.07 4.31 -2.62", "F -2.67 -1.68 -1.63", "F -2.35 2.85 -0.68", "O 3.41 -1.66 -3.63", "O 1.33 -0.37 -4.76", "O -2.20 -3.95 -3.86", "Hf 2.20 -3.39 -3.02", "Hf -0.99 5.43 -3.97", "Hf 4.97 -1.73 -2.20", "Hf 5.21 1.57 -2.84", "Hf 2.30 3.30 -3.62", "Hf -3.56 -3.23 -0.60", "O -3.96 2.44 -3.00", "Hf -3.88 3.88 -1.56", "Hf 2.84 -1.64 -5.75"]}, "run_times": ["the ground state of a slab in VASP, in PBEsol and then r²SCAN and then HSE06, with its answer to a field (102 atoms): 1,550 s on 16 vCPUs (AMD EPYC).", "a core hole of a slab in VASP, in PBEsol and then r²SCAN and then HSE06, 8 runs (102 atoms): 1,238 to 1,714 s each on 16 vCPUs (AMD EPYC).", "a core hole of a slab in VASP, in r²SCAN and then HSE06 (102 atoms): 2,051 s on 16 vCPUs (AMD EPYC)."]}